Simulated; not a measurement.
{"formula": "Ni2Fe3Cr(PO4)6", "space_group": "R3", "property": "electric field gradients and quadrupole couplings", "method": {"name": "r²SCAN+U (U = 2.4 eV on Ni, 2.5 eV on Fe and 1 eV on Cr)", "program": "our DFT code", "known_error": "In our tests on 74 crystals, none a known magnet or with a U, 83 quadrupole couplings lay typically 10% from the measured ones, but small ones can be far off, and in four salts with nearly degenerate d orbitals Fe's Mössbauer splittings were mostly 1.6 to 3 times too large."}, "notes": ["The gradients are for atoms at rest. Vzz is the tensor's principal value of largest size. A coupling is the size of eQVzz/h, for the isotope's tabulated quadrupole moment Q (Stone, IAEA, INDC(NDS)-0833, 2021). A site's number counts its element's sites in the structure's order.", "The gradients are those of the magnetic state, whose order, uneven filling of the orbitals or slight distortion can give a site a gradient or an asymmetry that the structure's symmetry forbids. Where it makes a site's atoms differ, the largest is given. An NQR line leaves out the hyperfine field of that order, which would split it.", "The remaining notes are on the crystal's structure and ground state.", "In our tests on oxides, the gap in r²SCAN with a U missed measured ones by 0.5 eV on average, and was about as often too wide as too narrow.", "r²SCAN+U can choose the wrong magnetic order, or give one to a crystal that really has none."], "caution": "Some of these results are doubtful; see the notes after them.", "structure": {"cell": {"a": 8.515, "c": 20.294}, "sites": [["Ni", "3a", 0, 0, -0.0005], ["Ni", "3a", 0, 0, 0.5003], ["Fe", "3a", 0, 0, 0.1427], ["Fe", "3a", 0, 0, 0.3557], ["Fe", "3a", 0, 0, 0.642], ["Cr", "3a", 0, 0, 0.8562], ["P", "9b", 0.0387, 0.369, 0.9149], ["P", "9b", 0.0401, 0.6684, 0.4153], ["O", "9b", -0.0068, 0.1964, 0.3109], ["O", "9b", 0.0095, 0.8186, 0.8111], ["O", "9b", 0.0103, 0.1721, 0.9211], ["O", "9b", 0.0232, 0.8371, 0.428], ["O", "9b", 0.1455, 0.4602, 0.8535], ["O", "9b", 0.1466, 0.6834, 0.3544], ["O", "9b", 0.1646, 0.4838, 0.2396], ["O", "9b", 0.1668, 0.685, 0.7402]], "relaxed_in": "r²SCAN+U (U = 2.4 eV on Ni, 2.5 eV on Fe and 1 eV on Cr)", "starting_structure": "a calculated one from the Materials Project"}, "values": {"sites": {"Ni1": {"Vzz_1e21_V_per_m2": -0.012, "asymmetry": 0.0, "isotope": "61Ni", "quadrupole_coupling_size_MHz": 0.046, "highest_NQR_line_MHz": 0.023}, "Ni2": {"Vzz_1e21_V_per_m2": 0.22, "asymmetry": 0.0, "isotope": "61Ni", "quadrupole_coupling_size_MHz": 0.873, "highest_NQR_line_MHz": 0.436}, "Fe1": {"Vzz_1e21_V_per_m2": 1.61, "asymmetry": 0.0}, "Fe2": {"Vzz_1e21_V_per_m2": 1.31, "asymmetry": 0.0}, "Fe3": {"Vzz_1e21_V_per_m2": 1.15, "asymmetry": 0.0}, "Cr": {"Vzz_1e21_V_per_m2": -6.69, "asymmetry": 0.0, "isotope": "53Cr", "quadrupole_coupling_size_MHz": 24.2, "highest_NQR_line_MHz": 12.1}, "P1": {"Vzz_1e21_V_per_m2": 2.19, "asymmetry": 0.39}, "P2": {"Vzz_1e21_V_per_m2": 3.07, "asymmetry": 0.53}, "O1": {"Vzz_1e21_V_per_m2": 10.3, "asymmetry": 0.14, "Vzz_axis": "towards a neighbouring P", "isotope": "17O", "quadrupole_coupling_size_MHz": 6.39, "highest_NQR_line_MHz": 1.91}, "O2": {"Vzz_1e21_V_per_m2": 10.2, "asymmetry": 0.53, "Vzz_axis": "towards a neighbouring P", "isotope": "17O", "quadrupole_coupling_size_MHz": 6.32, "highest_NQR_line_MHz": 1.81}, "O3": {"Vzz_1e21_V_per_m2": 8.8, "asymmetry": 0.92, "Vzz_axis": "towards a neighbouring P", "isotope": "17O", "quadrupole_coupling_size_MHz": 5.44, "highest_NQR_line_MHz": 1.46}, "O4": {"Vzz_1e21_V_per_m2": 9.29, "asymmetry": 0.76, "Vzz_axis": "towards a neighbouring P", "isotope": "17O", "quadrupole_coupling_size_MHz": 5.75, "highest_NQR_line_MHz": 1.58}, "O5": {"Vzz_1e21_V_per_m2": 9.49, "asymmetry": 0.19, "Vzz_axis": "towards a neighbouring P", "isotope": "17O", "quadrupole_coupling_size_MHz": 5.88, "highest_NQR_line_MHz": 1.75}, "O6": {"Vzz_1e21_V_per_m2": 9.82, "asymmetry": 0.21, "Vzz_axis": "towards a neighbouring P", "isotope": "17O", "quadrupole_coupling_size_MHz": 6.08, "highest_NQR_line_MHz": 1.81}, "O7": {"Vzz_1e21_V_per_m2": 9.52, "asymmetry": 0.5, "Vzz_axis": "towards a neighbouring P", "isotope": "17O", "quadrupole_coupling_size_MHz": 5.89, "highest_NQR_line_MHz": 1.69}, "O8": {"Vzz_1e21_V_per_m2": 9.91, "asymmetry": 0.68, "Vzz_axis": "towards a neighbouring P", "isotope": "17O", "quadrupole_coupling_size_MHz": 6.13, "highest_NQR_line_MHz": 1.71}}}, "ground_state": {"method": "r²SCAN+U", "program": "our DFT code", "energy_above_hull_meV_per_atom": 42, "magnetic_order": "ferrimagnetic", "kind_of_order_is_decided_in_this_method": false}, "notes_on_the_results": {"notes": ["By Löwdin's projections, O1's p orbital along the axis of Vzz holds 1.57 electrons, and the two across it 1.79 each on average; O2's p orbital along the axis of Vzz holds 1.52 electrons, and the two across it 1.73 each on average; O8's p orbital along the axis of Vzz holds 1.58 electrons, and the two across it 1.80 each on average. These counts move charge from anions to cations, so they compare only between sites with like neighbours, and to about 0.03 electron. In our tests such counts followed large changes of a gradient, but not always those of about 10%.", "The gradient at Ni1 and Ni2 is less sure than the known error says. In our repeats of gradients over 0.3 × 10²¹ V/m² that passed our other checks, our DFT code's and VASP's sizes differed by over a quarter at 17 of 48 sites of Ni and 12 of 44 of Ir, against 4% of all others.", "Where the asymmetry is near 1, Vzz's sign and axis say little.", "The remaining notes are on the crystal's structure and ground state.", "The magnetic order is undecided, since the lowest states are too close to rank with confidence.", "The gap depends on the order: in r²SCAN+U and on the same k-points, another state, with opposed spins and no net moment, has a gap that is 0.05 eV wider.", "The electrons with a U may settle in several states, and this is the lowest that a search found in this cell."]}, "run_times": {"this_property": ["Our DFT code, r²SCAN+U single point with electric field gradients (36 atoms, 98 k-points, spin-polarised): 75 s on 16 vCPUs (AMD EPYC).", "Our DFT code, r²SCAN+U single point (36 atoms, 98 k-points, spin-polarised): 79 s on 16 vCPUs (AMD EPYC).", "Together these used 41 vCPU-minutes."]}}